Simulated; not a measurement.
{"formula": "Li3IrH6", "space_group": "Pnma", "property": "band gap under pressure", "method": {"name": "r²SCAN, from cells of slightly less and more volume with the shape and atoms relaxed, at 0 K", "program": "dft", "known_error": "In our tests of r²SCAN on nine mostly stiff crystals without moments, the gap's dE/d ln V was on average 1.0 eV from the measured one and its dE/dP 7 meV per GPa, though a soft crystal's error per GPa can be many times that."}, "notes": ["The slopes leave out spin–orbit coupling, which can change them.", "The remaining notes are on the crystal's structure and ground state.", "The gap in r²SCAN is typically 20 to 30% too narrow, by our tests.", "With spin–orbit coupling a gap in r²SCAN is usually too narrow, so it needn't be nearer the real one than the gap without."], "caution": "Some of these results are doubtful; see the notes after them.", "values": {"gap_slope_with_pressure_meV_per_GPa": -28.4, "gap_slope_with_log_volume_eV": 1.13, "least_direct_gap_slope_with_log_volume_eV": -0.37, "hydrostatic_bulk_modulus_GPa": 39.9}, "structure": {"cell": {"a": 8.464, "b": 4.742, "c": 8.501}, "sites": [["Li", "4c", 0.0401, 0.25, 0.1323], ["Li", "4c", 0.2292, 0.25, 0.7435], ["Li", "4c", 0.3977, 0.25, 0.0227], ["Ir", "4c", 0.2245, 0.25, 0.3971], ["H", "4c", 0.115, 0.25, 0.5585], ["H", "4c", 0.3294, 0.25, 0.2346], ["H", "8d", 0.1037, 0.0071, 0.3241], ["H", "8d", 0.1559, 0.5033, 0.9688]], "relaxed_in": "r²SCAN", "starting_structure": "a calculated one from the Materials Project"}, "ground_state": {"method": "r²SCAN", "program": "dft", "energy_above_hull_meV_per_atom": 0, "band_gap_eV": 3.52, "band_gap_with_spin_orbit_eV": 3.32, "magnetic_order": "none"}, "notes_on_the_results": {"notes": ["With 2% less and more volume (steps of 0.02 in ln V), and the shape and atoms relaxed, the pressure changes by +0.83 and −0.76 GPa, which is a bulk modulus of 39.9 GPa. Each 1% of volume changes a by 0.36%, b by 0.33% and c by 0.31%.", "The r²SCAN gap changes by −23 meV when squeezed and by +23 meV when stretched, so dE/d ln V is 1.13 eV and dE/dP is −28.4 meV per GPa.", "The least direct gap changes by +7 meV when squeezed and by −8 meV when stretched, so its dE/d ln V is −0.37 eV and its dE/dP is 9.3 meV per GPa.", "A small strain leads to a lower energy, so the structure may be unstable, and these results are for it with its symmetry kept.", "A slope of under 1 eV in the volume is within the method's error, so even its sign is unsure."]}, "run_times": {"this_property": ["r²SCAN relaxation in a fixed cell, 6 runs (40 atoms, 128 k-points): from 11 s (1 step) to 25 s (4 steps) on 16 vCPUs, summing to 1.7 min.", "r²SCAN single point with band energies, 3 runs (40 atoms, bands at 47 k-points): from 9 s (45 k-points) to 10 s (24 k-points) on 16 vCPUs (AMD EPYC), summing to 28 s.", "Together these used 35 vCPU-minutes."]}}